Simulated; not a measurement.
{"formula": "C13H17ClN4O3", "space_group": "P-1", "property": "effective masses", "method": {"name": "r²SCAN+rVV10 without spin–orbit coupling or phonons, as the bare bands' conductivity masses, averaged over each edge's carriers at 300 K", "program": "The DFT code and BoltzTraP2 26.3.1"}, "notes": ["A carrier's mass is the harmonic mean over directions.", "The distance to the next band is the least at one k-point, among the states within 0.1 eV of the edge.", "Values are capped at 50 mₑ. A heavier mass is only rough, and the interpolation's noise can make it far too light.", "Coordinates of k are in the reciprocal axes of the conventional cell.", "The remaining notes are on the crystal's structure and ground state.", "In a crystal of molecules, the gap in r²SCAN+rVV10 was typically 35 to 45% narrower than by G₀W₀ in our tests."], "structure": {"cell": {"a": 6.994, "b": 9.888, "c": 9.857, "alpha": 84, "beta": 80.09, "gamma": 89.2}, "sites": [["C", "2i", 0.1434, 0.1016, 0.2544], ["C", "2i", 0.189, 0.7828, 0.3481], ["C", "2i", 0.2174, 0.6581, 0.4218], ["C", "2i", 0.2221, 0.8953, 0.4133], ["C", "2i", 0.2482, 0.0959, 0.4849], ["C", "2i", 0.2487, 0.4421, 0.9174], ["C", "2i", 0.2775, 0.8851, 0.546], ["C", "2i", 0.277, 0.6437, 0.5513], ["C", "2i", 0.2959, 0.3463, 0.0368], ["C", "2i", 0.3023, 0.1031, 0.1272], ["C", "2i", 0.3066, 0.7577, 0.6148], ["C", "2i", 0.3159, 0.2788, 0.7634], ["C", "2i", 0.3618, 0.1727, 0.8753], ["H", "2i", 0.0132, 0.0516, 0.2363], ["H", "2i", 0.1027, 0.2045, 0.2783], ["H", "2i", 0.0944, 0.4339, 0.911], ["H", "2i", 0.1034, 0.1954, 0.0123], ["H", "2i", 0.1481, 0.7883, 0.2463], ["H", "2i", 0.1618, 0.2747, 0.7546], ["H", "2i", 0.2086, 0.3703, 0.1339], ["H", "2i", 0.2429, 0.2055, 0.4812], ["H", "2i", 0.2785, 0.5469, 0.9328], ["H", "2i", 0.2969, 0.5433, 0.6018], ["H", "2i", 0.3106, 0.004, 0.0872], ["H", "2i", 0.3182, 0.0715, 0.8573], ["H", "2i", 0.345, 0.7491, 0.7173], ["H", "2i", 0.4034, 0.2592, 0.6649], ["H", "2i", 0.444, 0.1309, 0.1484], ["H", "2i", 0.4501, 0.3502, 0.0433], ["H", "2i", 0.5158, 0.1755, 0.8823], ["O", "2i", 0.1077, 0.5473, 0.2559], ["O", "2i", 0.2206, 0.4249, 0.4191], ["O", "2i", 0.3635, 0.4118, 0.7903], ["N", "2i", 0.1803, 0.5358, 0.3615], ["N", "2i", 0.2056, 0.0332, 0.377], ["N", "2i", 0.2543, 0.2032, 0.0138], ["N", "2i", 0.2916, 0.0123, 0.5878], ["Cl", "2i", 0.1819, 0.8121, 0.9789]], "relaxed_in": "r²SCAN+rVV10", "starting_structure": "a measured one from the Crystallography Open Database"}, "values": {"electron_mass_mₑ": 6.2, "electron_masses_by_direction_mₑ": {"at 13° from [1−10]": 2.5, "at 22° from a": 12, "normal to the ab plane": "over 50"}, "electron_density_of_states_mass_mₑ": 9.1, "effective_density_of_conduction_states_at_300_K_per_cm3": 6.8e+20, "conduction_bottom_at": "near k = (0.28, 0.18, 0.26)", "distance_to_the_next_conduction_band_eV": 0.05, "hole_mass_mₑ": 4.6, "hole_masses_by_direction_mₑ": {"at 19° from b": 2.3, "at 20° from a": 5.5, "normal to the ab plane": 26}, "hole_density_of_states_mass_mₑ": 5.4, "effective_density_of_valence_states_at_300_K_per_cm3": 3.2e+20, "valence_top_at": "Γ", "distance_to_the_next_valence_band_eV": 0.01}, "ground_state": {"method": "r²SCAN+rVV10", "program": "dft", "energy_above_hull_meV_per_atom": 287, "magnetic_order": "none"}, "notes_on_the_results": {"notes": ["Electrons, whose edge lies at a point near k = (0.28, 0.18, 0.26): 2.52 mₑ at 13° from [1−10], 11.9 at 22° from a and 430 normal to the ab plane, with a harmonic mean of 6.20. Their density-of-states mass, with all bands and valleys, is 9.05 mₑ. At the edge's own wavevector, the next band lies 0.24 eV higher. Among the states within 0.1 eV of the edge, that vertical distance falls to about 0.05 eV."], "on_the_method": {"known_error": "We have no test on crystals of molecules or on bands as narrow as its electrons' and holes', whose masses depend strongly on the functional, and whose real carriers often hop as small polarons."}}, "run_times": {"this_property": ["r²SCAN+rVV10 single point with band energies, 6 runs (76 atoms, 18 k-points): from 18 s (bands at 2 k-points) to 1.8 min (bands at 320 k-points) on 16 vCPUs, summing to 6.6 min.", "BoltzTraP2, band interpolation and Boltzmann transport (76 atoms, 11 bands, 491 irreducible k-points): 5 s on 4 vCPUs (AMD EPYC).", "Together these used 1.8 vCPU-hours."]}}